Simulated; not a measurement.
{"formula": "TaPd", "space_group": "P4/nmm", "property": "surface energy and work function", "of": {"face": "(0 0 1)", "termination": "Pd, with Ta at 1.36 Å beneath it as cut"}, "method": {"name": "r²SCAN on a slab", "program": "dft", "known_error": "In our r²SCAN tests, work functions were 0.2 eV too low on average and up to 0.7 (37 faces of 16 crystals), and five elements' mean surface energies within 21% of measurement; compounds' are untested."}, "notes": ["The surface stress is rough: in our test on one face of a metal, it went from 0.8 to 1.9 N/m with the mesh and the thickness.", "The cut breaks 37.0 Pd–Pd (2.81 Å) and 18.5 Ta–Pd (2.95 Å) bonds per nm², for the two new faces together.", "The slab is bare and stoichiometric. A learned potential (PET-OMat) chose its cut and starting positions, from which r²SCAN relaxed it. A reconstruction may have been missed, and no other thickness was tried.", "The values leave out spin–orbit coupling."], "values": {"surface_energy_J_per_m2": 1.95, "work_function_eV": 4.87, "tensile_surface_stress_averaged_over_directions_N_per_m": 3.8, "outer_atoms_move_out_from_slab_middle_A": {"Pd": 0.0}}, "structure": {"origin_choice": 2, "cell": {"a": 3.287, "c": 6.068}, "sites": [["Ta", "2c", 0.25, 0.25, 0.1446], ["Pd", "2c", 0.25, 0.25, 0.6307]], "relaxed_in": "r²SCAN", "starting_structure": "a calculated one from the Materials Project", "slab": {"atoms": 12, "thickness_A": 18.2, "surface_cell": {"a": 3.29, "b": 3.29, "gamma": 90.0}}}, "ground_state": {"method": "r²SCAN", "program": "dft", "energy_above_hull_meV_per_atom": 0, "magnetic_order": "none"}, "run_times": {"this_property": ["The learned potential PET-OMat, first guess at the structure, which DFT may not use (4 atoms): 9 s on 4 vCPUs (AMD EPYC).", "The learned potential PET-OMat, screening and relaxations of candidate slabs, 3 runs (at most 112 atoms): from 21 s (1 face) to 70 s (14 faces) on 16 vCPUs (AMD EPYC), summing to 2.0 min.", "r²SCAN relaxation in a fixed cell, 3 runs (cell with vacuum): from 22 s (12 atoms, 121 k-points, 3 steps) to 58 s (20 atoms, 66 k-points, 5 steps) on 16 vCPUs, summing to 2.3 min.", "r²SCAN single point, 4 runs: from 8 s (4 atoms, 3,179 k-points) to 22 s (4 atoms, 3,128 k-points) on 4 vCPUs (AMD EPYC), summing to 67 s.", "r²SCAN single point, 2 runs (20 atoms, cell with vacuum): 23 s (136 k-points) and 28 s (153 k-points) on 16 vCPUs (AMD EPYC).", "Together these used 87 vCPU-minutes.", "These runs were for 3 cuts of its faces together."]}}